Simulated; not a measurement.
{"formula": "CsTi2Br9", "space_group": "P2/c", "property": "relaxed structure and formation energy", "method": {"name": "r²SCAN+rVV10", "program": "dft"}, "notes": ["The hull is built from a list of measured and predicted phases of these elements, in the same method. Most of those were relaxed by a learned potential and then loosely by DFT, which in a few left the potential's cell as it was.", "In our tests the cohesive energies of 22 transition metals missed by 0.4 eV per atom on average, and a compound carries its elements' errors in proportion.", "A label such as Br1 counts that element's sites, in the structure's order.", "The formation energy is relative to bcc Cs, ω-Ti (lower in r²SCAN+rVV10 than its usual form) and solid Br₂.", "Our list of phases has no other structure of this formula, so none was compared.", "The gap of a halide in r²SCAN+rVV10 is typically 25 to 35% too narrow, by our tests."], "structure": {"cell": {"a": 9.65, "b": 6.546, "c": 12.737, "beta": 113.08}, "sites": [["Cs", "2e", 0, 0.0903, 0.25], ["Ti", "4g", 0.3257, 0.2491, 0.6319], ["Br", "2f", 0.5, 0.4545, 0.25], ["Br", "4g", 0.1096, 0.4014, 0.6519], ["Br", "4g", 0.2083, 0.0727, 0.0554], ["Br", "4g", 0.2994, 0.4084, 0.4578], ["Br", "4g", 0.4107, 0.0947, 0.8423]], "relaxed_in": "r²SCAN+rVV10", "before_relaxation": {"source": "a guess, made by putting other elements into another crystal's structure, and relaxing or resizing it with learned potentials", "space_group": "P2/c", "cell": {"a": 9.948, "b": 6.819, "c": 12.931, "beta": 113.78}, "sites": [["Cs", "2e", 0, 0.0852, 0.25], ["Ti", "4g", 0.3221, 0.2396, 0.6361], ["Br", "2f", 0.5, 0.4802, 0.25], ["Br", "4g", 0.1216, 0.3851, 0.6687], ["Br", "4g", 0.2064, 0.0694, 0.0601], ["Br", "4g", 0.2839, 0.4034, 0.4644], ["Br", "4g", 0.4237, 0.0901, 0.8458]]}}, "values": {"formation_energy_eV_per_atom": -1.495, "energy_above_hull_meV_per_atom": 2, "cohesive_energy_eV_per_atom": 3.49, "band_gap_eV": 1.86, "gap_is_direct": false, "least_direct_gap_eV": 1.89, "density_g_per_cm3": 4.25, "volume_Å3_per_atom": 30.84, "magnetic_order": "none", "dimensions_of_bonding": 3, "is_polar": false, "nearest_neighbours_Å": {"Ti–Br": 2.37, "Cs–Br": 3.7}, "neighbours": {"Cs": "12 Br at 3.70 to 3.86 Å [CsBr₁₂ anticuboctahedron]", "Ti": "6 Br at 2.37 to 2.67 Å [TiBr₆ octahedron, uneven bonds, angles 80 to 98°]", "Br1": "2 Ti at 2.62 Å (85° apart)", "Br2 and Br3": "1 Ti at 2.41 Å and 2 Cs at 3.75 to 3.84 Å", "Br4": "1 Ti at 2.37 Å and 1 Cs at 3.70 Å", "Br5": "2 Ti at 2.63 and 2.67 Å (83° apart) and 1 Cs at 3.86 Å"}, "shortest_distances_of_other_pairs_Å": {"Ti–Ti": 3.53}, "lowest_mixture_of_other_formulas": [{"formula": "TiBr4", "space_group": "C2/c", "share_of_atoms": 0.625, "formation_energy_eV_per_atom": -1.336, "structure_is_by_analogy": true}, {"formula": "Cs2TiBr6", "space_group": "Fm-3m", "share_of_atoms": 0.375, "formation_energy_eV_per_atom": -1.765, "structure_is_by_analogy": true}], "energy_above_that_mixture_meV_per_atom": 2}, "notes_on_the_results": {"notes": ["DFT reaches this structure both by itself and after a learned potential has taken the relaxation's first steps. No distortion of lower symmetry was looked for, except any that an order of spins or orbitals brings, so the crystal may be unstable against one.", "Through its 6 Br, Ti shares a face with 1 Ti. That count leaves out Cs.", "The TiBr₄ in the mixture lies 3 meV per atom below a measured form, which is in space group Pa-3 (COD 1535632).", "No moments survive from a start with parallel spins.", "The band gap is indirect, from a point near k = (0, 0.4, 0) to the zone-boundary point k = (0.5, 0, 0). The least direct gap lies at a point near k = (0, 0.4, 0). Here k is in the reciprocal axes of the conventional cell."], "on_the_method": {"known_error": "On compounds with a large volume per atom in our tests, it missed measured formation enthalpies by 0.06 eV per atom and volumes by 1.7% on average. Its competing phases and elements may have used any of our builds. Put on one zero, their energies agreed within 0.13 meV per atom in nine of ten, but about one magnetic run in fifty ended in another state."}}, "run_times": {"relaxation_and_ground_state": ["The learned potential PET-MAD, first guess at the structure, which DFT may not use (24 atoms): 11 s on 4 vCPUs (AMD EPYC).", "r²SCAN+rVV10 single point, 3 runs (24 atoms): from 14 s (12 k-points, spin-polarised) to 17 s (60 k-points) on 16 vCPUs (Intel Xeon), summing to 45 s.", "r²SCAN+rVV10 relaxation, 2 runs (24 atoms, 12 k-points): 14 s (5 steps) and 16 s (6 steps) on 16 vCPUs (Intel Xeon).", "r²SCAN+rVV10 single point with band energies, 2 runs (24 atoms, 12 k-points): 27 s (bands at 46 k-points) and 27 s (bands at 43 k-points) on 16 vCPUs (Intel Xeon).", "Together these used 35 vCPU-minutes."]}}